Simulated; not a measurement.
{"formula": "LaNb3O9", "space_group": "P2_1/m", "property": "Seebeck coefficient against doping and temperature", "of": {"carriers": "holes"}, "method": {"name": "Boltzmann equation at a constant relaxation time, on r²SCAN's bands with spin–orbit coupling", "program": "The DFT code and BoltzTraP2 26.3.1", "known_error": "In our only tests with gaps over 1 eV in r²SCAN, on three oxides and TiCoSb, whose gaps reach 2.2 eV, it fell short of all 14 measured coefficients, typically by a third. Our checks add no k-points between the lines that a note describes, so a value can occasionally be off by several times what they show, above all where many bands cross near an edge, as in a supercell."}, "notes": ["Each mass is that of one parabolic band with as many holes and the same conductivity or Seebeck coefficient.", "The values without an axis are for grains of all orientations side by side. In so low a symmetry the axes are the conductivity's principal ones, which are found anew at each doping and temperature.", "While one sign of carrier conducts, the coefficient depends on how the relaxation time changes with energy, and not on its length. The second set of values has scattering in proportion to the density of states, which in doped crystals missed measurements by more, nearly always falling short, and sometimes had the wrong sign.", "Doping only moves the Fermi level in the static crystal's bands, which is crude at 10²¹ per cm³. Phonon drag and polarons are left out, and whether the crystal can be so doped or so heated isn't calculated.", "The remaining notes are on the crystal's structure and ground state.", "In a wide-gap oxide of Ti, V, Nb, Ta, Mo or W, the gap in r²SCAN is typically 0 to 15% below the measured edge of absorption, by our tests."], "caution": "Some of these results are doubtful; see the notes after them.", "structure": {"cell": {"a": 5.479, "b": 7.592, "c": 8.216, "beta": 91.99}, "sites": [["La", "2e", 0.033, 0.25, 0.4358], ["Nb", "2a", 0, 0, 0], ["Nb", "4f", 0.4774, 0.0079, 0.7014], ["O", "2e", 0.08, 0.25, 0.9868], ["O", "2e", 0.3599, 0.25, 0.6636], ["O", "2e", 0.4487, 0.25, 0.3105], ["O", "4f", 0.157, 0.5511, 0.7879], ["O", "4f", 0.2692, 0.5357, 0.4658], ["O", "4f", 0.3156, 0.5468, 0.1219]], "relaxed_in": "r²SCAN", "starting_structure": "a calculated one from the Alexandria database"}, "values": {"net_doping_per_cm3": [1e+18, 1e+19, 1e+20, 1e+21], "seebeck_coefficient_microvolt_per_K": {"300 K": [792, 594, 395, 196], "600 K": [852, 653, 455, 257], "900 K": [886, 688, 489, 291]}, "seebeck_coefficient_with_scattering_by_density_of_states_microvolt_per_K": {"300 K": [791, 593, 395, 197], "600 K": [849, 651, 453, 255], "900 K": [885, 686, 488, 290]}, "seebeck_coefficient_by_axis_microvolt_per_K": {"best conducting": {"300 K": [807, 609, 410, 209], "600 K": [859, 661, 462, 264], "900 K": [890, 692, 494, 295]}, "second": {"300 K": [776, 577, 379, 181], "600 K": [844, 645, 447, 251], "900 K": [885, 687, 488, 291]}, "third": {"300 K": [763, 565, 366, 168], "600 K": [831, 632, 434, 237], "900 K": [867, 669, 471, 273]}}, "conductivity_over_relaxation_time_1e18_per_ohm_m_s": {"300 K": [0.0046, 0.046, 0.46, 4.3], "600 K": [0.0036, 0.036, 0.35, 3.4], "900 K": [0.003, 0.03, 0.3, 2.9]}, "conductivity_over_relaxation_time_by_axis_1e18_per_ohm_m_s": {"best conducting": {"300 K": [0.0082, 0.082, 0.82, 8.1], "600 K": [0.0069, 0.069, 0.69, 6.8], "900 K": [0.006, 0.06, 0.6, 5.9]}, "second": {"300 K": [0.0031, 0.031, 0.31, 2.8], "600 K": [0.0022, 0.022, 0.21, 2.0], "900 K": [0.0018, 0.018, 0.18, 1.7]}, "third": {"300 K": [0.0025, 0.025, 0.25, 2.2], "600 K": [0.0016, 0.016, 0.16, 1.5], "900 K": [0.0012, 0.012, 0.12, 1.2]}}, "fermi_level_below_the_valence_band_top_eV": {"300 K": [-0.19, -0.13, -0.07, 0.0], "600 K": [-0.42, -0.3, -0.18, -0.06], "900 K": [-0.67, -0.49, -0.31, -0.12]}, "conductivity_mass_in_electron_masses": {"300 K": [6.1, 6.1, 6.1, 6.5], "600 K": [7.9, 7.9, 7.9, 8.2], "900 K": [9.3, 9.3, 9.3, 9.6]}, "seebeck_mass_in_electron_masses": {"300 K": [10, 10, 10, 9.3], "600 K": [8.0, 8.0, 8.0, 7.8], "900 K": [7.0, 7.0, 7.0, 6.8]}, "highest_power_factor_over_relaxation_time_1e10_W_per_m_K2_s": {"300 K": 17, "600 K": 23, "900 K": 25}, "doping_at_that_power_factor_per_cm3": {"300 K": 1e+21, "600 K": 1e+21, "900 K": 1e+21}, "seebeck_coefficient_at_that_power_factor_microvolt_per_K": {"300 K": 196, "600 K": 257, "900 K": 291}, "gap_of_these_bands_eV": 3.07}, "ground_state": {"method": "r²SCAN", "program": "dft", "energy_above_hull_meV_per_atom": 0, "magnetic_order": "none"}, "notes_on_the_results": {"notes": ["The holes are so heavy that they may hop rather than move in bands, which the calculation assumes.", "The bands have a gap of 3.07 eV, against a gap of 3.07 eV without spin–orbit coupling. r²SCAN puts empty f bands too low and filled ones too high, so these results would be unreliable if the narrow f bands of La lay near a band edge, which this calculation doesn't tell.", "Within 0.3 eV of their top, the valence bands have maxima at a point near k = (0.13, 0.12, −0.17) (one valley), at the zone-boundary point k = (0, 0.5, 0) (one valley, shared by 2 bands, 0.11 eV lower), at a point near k = (0.39, 0.08, 0.4) (one valley, 0.14 eV lower), at a point near k = (0, 0.1, 0) (one valley, 0.19 eV lower) and further off at other points. Here k is in the reciprocal axes of the conventional cell. Valleys with a barrier of under 15 meV between them count as one. Where two bands cross, the interpolation can make the crossing look like a valley.", "The sums count the calculated bands' states within 1.2 eV of the band edges, with BoltzTraP2's limit on the Fermi function's argument (fd._FD_XMAX) set to 60. For the second set, our script finds the mean squared velocity at each energy in bins of 0.005 meV, on up to eight randomly shifted k-meshes.", "BoltzTraP2 interpolated the bands from 1,661 k-points that symmetry leaves distinct, and misses further points near the edges by about 1 meV. The crystal's lattice planes lie up to 8.2 Å apart, so each k-point near a band edge was put on a line of 16 across the zone, at right angles to those planes. As a check, the sums were repeated with lines of half as many, and with a Fourier series that is smoother from one line to the next, each time with other random shifts. That changes the given tables of Seebeck coefficients and conductivities by 5% or less, with a coefficient's size taken as at least 86 μV/K and at most 500.", "The highest power factor is sought among the dopings of 10¹⁷ to 10²¹ per cm³ that give the coefficient the carriers' own sign, and leave the Fermi level within 0.5 eV of the gap. At 300, 600 and 900 K it is still rising at one of those limits."]}, "run_times": {"this_property": ["r²SCAN+SOC single point with band energies, 4 runs (26 atoms, 24 k-points): from 30 s (bands at 38 k-points) to 82 s (bands at 108 k-points) on 16 vCPUs (AMD EPYC), summing to 4.1 min.", "r²SCAN+SOC single point with band energies, 8 runs (26 atoms, 24 k-points): from 96 s (bands at 170 k-points) to 5.1 min (bands at 169 k-points) on 16 vCPUs (Intel Xeon), summing to 22 min.", "BoltzTraP2, band interpolation and Boltzmann transport, 3 runs (26 atoms, 25 bands): from 28 s (837 irreducible k-points) to 38 s (1,661 irreducible k-points) on 4 vCPUs (AMD EPYC), summing to 99 s.", "BoltzTraP2, band interpolation and search for valleys (26 atoms, 25 bands, 312 irreducible k-points): 3 s on 4 vCPUs (AMD EPYC).", "Together these used 7.1 vCPU-hours."]}}